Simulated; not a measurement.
{"formula": "CaGe4O9", "space_group": "C2", "property": "Pockels effect", "method": {"name": "r²SCAN perturbation theory for χ⁽²⁾, the Raman tensors, the Born charges and the vibrations at Γ, in a clamped cell at 0 K and at low optical frequency", "program": "The DFT code, with our own scripts for combining those by Veithen, Gonze and Ghosez's formula", "known_error": "In our tests on ten bulk crystals with gaps over 1.5 eV in r²SCAN, a main entry was typically 16% from the measured one and 0.6 to 1.3 times it, but three or four times off against films of AlN and GaN, and other entries were rougher."}, "notes": ["r is in Voigt's notation, with x along a, y along b and z normal to both. Symmetry gives the entries that aren't listed, and all change sign in the inverted crystal.", "Each largest value is over all polarisations of the light and directions of the field. The field's sense, which isn't given, is the one that makes r positive, and its parts' signs follow that.", "A field E changes the refractive index n by −n³rE/2.", "The electrons' and the ions' parts are given for the six largest entries only.", "The remaining notes are on the crystal's structure and ground state.", "The gap in r²SCAN is typically 20 to 30% too narrow, by our tests."], "values": {"largest_r_pm_per_V": 3.09, "largest_n3r_pm_per_V": 18.2, "largest_n3r_over_the_permittivity_along_the_field_pm_per_V": 1.53, "of_the_largest_r": {"light_polarised": "along b", "field": "along b", "electrons_part_pm_per_V": 0.17, "ions_part_pm_per_V": 2.92, "clamped_permittivity_along_the_field": 12.0, "vibrations_that_give_most": [{"frequency_cm-1": 139, "part_pm_per_V": 1.73, "kinetic_energy": "55% on O and 37% on Ge"}, {"frequency_cm-1": 216, "part_pm_per_V": 0.72, "kinetic_energy": "45% on O, 34% on Ge and 21% on Ca"}]}, "of_the_largest_n3r_over_the_permittivity": {"light_polarised": "at θ = 80° from z and φ = 106° from x", "field": "at θ = 85° from z and φ = −64° from x", "refractive_index": 1.808, "r_pm_per_V": 3.07, "electrons_part_pm_per_V": 0.14, "ions_part_pm_per_V": 2.93, "clamped_permittivity_along_the_field": 11.9, "vibrations_that_give_most": [{"frequency_cm-1": 139, "part_pm_per_V": 1.37, "kinetic_energy": "55% on O and 37% on Ge"}, {"frequency_cm-1": 216, "part_pm_per_V": 0.6, "kinetic_energy": "45% on O, 34% on Ge and 21% on Ca"}]}, "r_pm_per_V": {"r22": -3.09, "r61": -1.74, "r41": 0.89, "r32": -0.87, "r12": -0.46, "r63": -0.33, "r43": 0.22, "r52": 0.04}, "electrons_parts_pm_per_V": {"r22": -0.17, "r61": 0.06, "r41": 0.13, "r32": 0.12, "r12": 0.06, "r63": 0.14}, "ions_parts_pm_per_V": {"r22": -2.92, "r61": -1.8, "r41": 0.76, "r32": -0.99, "r12": -0.52, "r63": -0.47}, "refractive_indices_for_light_polarised": {"at θ = 79° from z and φ = 0° from x": 1.796, "along b": 1.807, "at θ = 11° from z and φ = 180° from x": 1.826}}, "structure": {"cell": {"a": 7.208, "b": 11.119, "c": 4.715, "beta": 116.13}, "sites": [["Ca", "2a", 0, 0, 0], ["Ge", "2a", 0, 0.6865, 0], ["Ge", "2b", 0, 0.5105, 0.5], ["Ge", "4c", 0.2249, 0.286, 0.3173], ["O", "2a", 0, 0.2295, 0], ["O", "4c", 0.1051, 0.8168, 0.8467], ["O", "4c", 0.1441, 0.5718, 0.8755], ["O", "4c", 0.2017, 0.4211, 0.4918], ["O", "4c", 0.2218, 0.6731, 0.4023]], "relaxed_in": "r²SCAN", "starting_structure": "a calculated one from the Open Quantum Materials Database"}, "ground_state": {"method": "r²SCAN", "program": "dft", "energy_above_hull_meV_per_atom": 27, "magnetic_order": "none"}, "notes_on_the_results": {"notes": ["The electrons' response keeps r²SCAN's own gap, which is about 4.0 eV on its k-mesh, though a mesh can miss the band edges. The cell is clamped, as above its acoustic resonances, so the part that a piezoelectric strain adds is left out.", "The product n³r is largest for about the same light and field as r."]}, "run_times": {"this_property": ["r²SCAN DFPT Raman tensors and χ⁽²⁾ with their ground state (14 atoms, 36 k-points, 80-point k-mesh for the density and further k-points of its own for the field's response): 62 s on 16 vCPUs (AMD EPYC).", "r²SCAN DFPT Γ-point phonons, permittivity and Born charges with their ground state (14 atoms, 60 k-points, further k-points of its own for the field's response): 36 s on 16 vCPUs (AMD EPYC).", "Together these used 26 vCPU-minutes."]}}